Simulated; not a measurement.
{"formula": "MnFePtGa", "space_group": "Imm2", "property": "magnetocrystalline anisotropy and orbital moments", "method": {"name": "r²SCAN with spin–orbit coupling, in the projected form, by second variation, summed by tetrahedra", "program": "dft", "known_error": "On 20 ferromagnetic metals in our tests, given their measured structures and orders, it had the measured easy direction for 16 and the anisotropy constant within a factor of two for 10, but another order can reverse its sign. r²SCAN has no unique form for spins that can tilt. On 60 random magnets with small cells, in the DFT code but with smearing, older PAW data and coarser k-meshes, the spin–orbit part in its multicollinear form, which we trust less, differed from the projected form's by a median of 21%, and had the other sign for 6. In the projected form, second variation came within 10% of self-consistent runs for 56 of the 58 of those that had both."}, "notes": ["These values belong to the calculated collinear order, which may well not be the real one, and another order would have others.", "With so heavy an element, second variation can be a third off a self-consistent result.", "The remaining notes are on the crystal's structure and ground state.", "r²SCAN puts the magnetic metals Cr, Fe and Co too low in energy beside many of their compounds, so one that has been made can seem unstable, most of all where that element is among its competing phases.", "r²SCAN can give a metal moments that are too large, or that the real one lacks, and can choose the wrong order."], "values": {"anisotropy_constant_MJ_per_m3": 8.36, "anisotropy_energy_meV_per_magnetic_atom": 1.5, "easy_axis": "a", "hard_axis": "c", "direction_is_clear_of_the_k_point_error": true, "orbital_moments_μB": {"spins along a": {"Mn": 0.021, "Fe": 0.057, "Pt": 0.015, "Ga": 0.003}, "spins along b": {"Mn": 0.023, "Fe": 0.063, "Pt": 0.013, "Ga": 0.004}}}, "structure": {"cell": {"a": 4.003, "b": 4.025, "c": 6.929}, "sites": [["Mn", "2a", 0, 0, 0], ["Fe", "2b", 0, 0.5, 0.2508], ["Pt", "2b", 0, 0.5, 0.7502], ["Ga", "2a", 0, 0, 0.504]], "relaxed_in": "r²SCAN", "starting_structure": "a calculated one from the Open Quantum Materials Database"}, "ground_state": {"method": "r²SCAN", "program": "dft", "energy_above_hull_meV_per_atom": 128, "magnetic_order": "antiferromagnetic", "kind_of_order_is_decided_in_this_method": false}, "notes_on_the_results": {"notes": ["In the calculated order, spins are parallel out to 2.64 Å, and opposed in all of the Fe–Mn pairs at 2.66 Å. The real crystal's pattern can be another.", "Spin–orbit coupling is added to the collinear state by second variation. In r²SCAN the spin moments within atomic spheres are Mn ±3.84, Fe ±2.76, Pt ±0.06 μB. The magnetic atoms are taken to be those of Mn and Fe.", "The easiest direction is a. Spins along b cost 1.46 meV per magnetic atom more, and along c, the hardest, 1.81. The barrier between the first two is K = 8.36 MJ/m³, to within about 0.54 from the k-points and how they are summed.", "In meV per magnetic atom, the energy along b less that along a is made of +1.37 from spin–orbit coupling in second variation with smearing, +0.00 from removing the smearing and +0.09 from the dipolar fields between the atoms (without a sample's shape). Half the change in each element's spin–orbit energy is Mn −0.01, Fe −0.26, Pt +1.57, Ga −0.03. That splits what two elements cause together equally between them, and would add up to the first part if second order were exact.", "Orbital moments are means over a site's atoms, projected on orthogonalised (Löwdin) atomic orbitals, in second variation, and positive where parallel to the atom's spin.", "The dipolar part is summed over the spin density of the run without spin–orbit coupling. It leaves out each atom's field on itself, taking an atom to be all the points that lie nearest to it. With touching spheres as the atoms, it would be +0.08 meV per magnetic atom, in place of +0.09.", "In its projected form, r²SCAN sees the spin density only along the direction that is being tested, so a tilt of the spins away from that direction has no exchange field.", "The finest k-mesh has 12,150 points. The directions' energies are summed on it by tetrahedra, which have no smearing but converge more slowly with the k-mesh. The density, the spin and orbital moments and the elements' shares have a Gaussian smearing of 0.1 eV. The PAW data and the cutoff, of 627 eV, are the defaults of the DFT code.", "The anisotropy is for 0 K, and includes the dipolar energy. We haven't tested the orbital moments against measurements. The anisotropy belongs to the distorted crystal, and can be quite different in space group F-43m, with which the relaxation began.", "The remaining notes are on the crystal's structure and ground state.", "The crystal's structure is within 0.1 Å of space group I-4m2.", "The crystal's relaxation began in space group F-43m with 4 atoms in the primitive cell, and didn't keep that symmetry."]}, "run_times": {"this_property": ["r²SCAN single point (8 atoms, 450 k-points, spin-polarised): 17 s on 8 vCPUs (Intel Xeon).", "NumPy and SciPy, dipolar sum over the spin density: 2 s on 8 vCPUs (Intel Xeon).", "r²SCAN single point with force-theorem magnetic anisotropy, continued from the converged state, 2 runs (8 atoms, 450 k-points, spin-polarised): 4.6 min (3,600-point k-mesh for the non-self-consistent bands) and 10 min (12,150-point k-mesh for the non-self-consistent bands) on 8 vCPUs (Intel Xeon).", "Together these used 2.1 vCPU-hours."]}}